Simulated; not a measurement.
{"formula": "RuO2", "space_group": "P4_2/mnm", "property": "the electronic and static permittivities, Born charges and optical vibrations at Γ", "method": {"name": "the dielectric response, starting from the crystal as relaxed in PBE0", "program": "our DFT code", "run_in": "PBE0", "as_run": ["Our DFT code calculated the response to a field and the vibrations at Γ by perturbation theory in PBE0, for the relaxed crystal, in its magnetic order. The force constants come from a coarser k-mesh than usual, on which soft polar vibrations come out too soft."], "by_quantity": ["birefringence: PBE0, of the electrons alone, at long wavelengths; in size", "refractive index: PBE0, of the electrons alone, at long wavelengths"], "in_general": "Perturbation theory gives the electronic permittivity and, except in most magnets, the Born charges. Where it can't take the ground state's functional, another stands in. Harmonic vibrations give the ions' part. Against measurements, r²SCAN's electronic permittivity was typically 5% off (HSE06's 2%), at worst 31% high or 66% low, and the top frequency 3%. Across 120 crystals, r²SCAN's static permittivity was typically 4% off below 20, and 21% above. Our DFT code gives the electrons' response and force constants. A repeat uses VASP. Our own scripts take slopes where runs give only forces or Berry phases, impose symmetry and sum rules, find the modes, and apply Gonze and Lee's formulas."}, "notes": ["Our DFT code calculated the response to a field and the vibrations at Γ by perturbation theory in PBE0, for the relaxed crystal, in its magnetic order. The force constants come from a coarser k-mesh than usual, on which soft polar vibrations come out too soft."], "values": {"electronic_permittivity": 10.24, "static_permittivity": 20.2, "refractive_index": 3.199, "birefringence": 0.077, "lowest_optical_vibration_at_Γ_in_cm⁻¹": 181, "highest_vibration_at_Γ_without_the_longitudinal_shift_in_cm⁻¹": 796, "highest_vibration_at_Γ_with_the_longitudinal_shift_in_cm⁻¹": 800}, "structure": {"cell": {"a": 4.497, "c": 3.098}, "sites": [["Ru", "2a", 0, 0, 0], ["O", "4f", 0.3043, 0.3043, 0]], "relaxed_in": "PBE0", "starting_structure": "a measured one from the Crystallography Open Database"}, "notes_on_the_results": {"notes": ["Electronic permittivity ε∞, with the ions held: 10.40 in the plane of a and b and 9.91 along c, with a mean of 10.24. Well below the gap and above the vibrations, the mean gives a refractive index of 3.199, and the birefringence is 0.077, with the lower index for a field along c.", "Born charges in e, as means over directions: Ru +5.70 (principal values +3.35, +6.08 and +7.67), O −2.85 (principal values −4.61, −3.04 and −0.90).", "Static permittivity, with the ions free and the cell held: 20.7 in the plane of a and b and 19.3 along c, with a mean of 20.2. Of the 10.0 that the ions add to the mean, 3.47 comes from the vibration at 641 cm⁻¹ (kinetic energy 87% O and 13% Ru), 3.14 from that at 503 cm⁻¹ (76% O and 24% Ru) and 2.24 from that at 311 cm⁻¹ (97% Ru). The polar vibrations' mean frequency, weighted by what each adds and taken over inverse squares, is 439 cm⁻¹.", "Optical vibrations at Γ, without the longitudinal shift, in cm⁻¹: 181, 184, 311* (×2), 382* (×2), 407, 503*, 566 (×2), 591, 641* (×2), 712, 796. Those marked * are infrared-active. The lowest one's kinetic energy is 94% Ru, and the highest one's 100% O. With the field that a long polar wave brings, the highest frequency in any direction is 800 cm⁻¹, and that vibration's kinetic energy is 86% O and 14% Ru."]}, "run_times": {"this_calculation": ["Our DFT code, PBE0 DFPT Γ-point phonons with their ground state (6 atoms, 175 k-points, spin-polarised): 6.6 min on 16 vCPUs (AMD EPYC).", "Our DFT code, PBE0 single point (6 atoms, 175 k-points, spin-polarised): 2.8 min on 16 vCPUs (AMD EPYC).", "Our DFT code, PBE0 DFPT permittivity and Born charges with their ground state (6 atoms, 175 k-points, spin-polarised): 5.7 min on 16 vCPUs (Intel Xeon).", "Our DFT code, PBE0 DFPT permittivity and Born charges with their ground state (6 atoms, 512 k-points, spin-polarised): 11 min on 32 vCPUs (Intel Xeon).", "Together these used 10 vCPU-hours."]}}